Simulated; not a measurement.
{"formula": "CrZr2Se4", "space_group": "C2/m", "property": "relaxed structure and formation energy", "method": {"name": "r²SCAN", "program": "dft", "known_error": "On magnetic metals in our tests, it missed measured formation enthalpies by 0.08 eV per atom and volumes by 2% on average. Its competing phases and elements may have used any of our builds. Put on one zero, their energies agreed within 0.13 meV per atom in nine of ten, but about one magnetic run in fifty ended in another state."}, "notes": ["A learned potential took the relaxation's first steps, and DFT finished it. No distortion of lower symmetry was looked for, except any that an order of spins or orbitals brings, so the crystal may be unstable against one.", "The hull is built from a list of measured and predicted phases of these elements, in the same method. Most of those were relaxed by a learned potential and then loosely by DFT, which in a few left the potential's cell as it was.", "In our tests the cohesive energies of 22 transition metals missed by 0.4 eV per atom on average, and a compound carries its elements' errors in proportion.", "The states at the Fermi level are averaged over about 0.1 eV.", "A label such as Se1 counts that element's sites, in the structure's order.", "Our list of phases has no other structure of this formula, so none was compared.", "Without a U, r²SCAN can turn an insulating sulfide or selenide with moments into a metal, as r²SCAN did GaV₄S₈ in our tests, though most such metals had no gap in HSE06 either.", "r²SCAN can give a metal moments that are too large, or that the real one lacks, and can choose the wrong order.", "r²SCAN puts the magnetic metals Cr, Fe and Co too low in energy beside many of their compounds, so this crystal's energy above the hull may be too high."], "values": {"formation_energy_eV_per_atom": -1.339, "energy_above_hull_meV_per_atom": 12, "cohesive_energy_eV_per_atom": 4.91, "band_gap_eV": 0.0, "states_at_fermi_level_per_eV_per_atom": 0.34, "unenhanced_sommerfeld_coefficient_mJ_per_K2_per_mol_of_atoms": 0.81, "density_g_per_cm3": 5.89, "volume_Å3_per_atom": 22.15, "magnetic_order": "antiferromagnetic", "kind_of_order_is_decided_in_this_method": true, "net_moment_μB_per_formula_unit": 0.0, "dimensions_of_bonding": 3, "is_polar": false, "nearest_neighbours_Å": {"Cr–Se": 2.61, "Zr–Se": 2.69}, "neighbours": {"Cr": "6 Se (2 at 2.61 and 4 at 2.67 Å) and 2 Zr at 3.26 Å [CrSe₆ octahedron]", "Zr": "6 Se (2 at 2.69, 2 at 2.72 and 2 at 2.75 Å) and 1 Cr at 3.26 Å [ZrSe₆ octahedron, angles 85 to 95°]", "Se1": "1 Cr at 2.61 Å and 3 Zr (2 at 2.69 and 1 at 2.72 Å)", "Se2": "2 Cr at 2.67 Å and 3 Zr (1 at 2.72 and 2 at 2.75 Å)"}, "shortest_distances_of_other_pairs_Å": {"Zr–Zr": 3.66, "Cr–Cr": 3.75}, "lowest_mixture_of_other_formulas": [{"formula": "ZrSe2", "space_group": "P-3m1", "share_of_atoms": 0.857, "formation_energy_eV_per_atom": -1.577, "structure_is_from": "the Materials Project"}, {"formula": "Cr", "share_of_atoms": 0.143}], "energy_above_that_mixture_meV_per_atom": 12}, "structure": {"cell": {"a": 14.355, "b": 3.745, "c": 6.473, "beta": 117}, "sites": [["Cr", "2a", 0, 0, 0], ["Zr", "4i", 0.2547, 0, 0.262], ["Se", "4i", 0.1188, 0, 0.4473], ["Se", "4i", 0.3771, 0, 0.0418]], "relaxed_in": "r²SCAN", "before_relaxation": {"source": "a calculated one from the Alexandria database", "space_group": "C2/m", "cell": {"a": 14.198, "b": 3.715, "c": 6.453, "beta": 116.93}, "sites": [["Cr", "2a", 0, 0, 0], ["Zr", "4i", 0.2527, 0, 0.2628], ["Se", "4i", 0.1145, 0, 0.4462], ["Se", "4i", 0.3823, 0, 0.0489]]}}, "notes_on_the_results": {"notes": ["Through its 6 Se, Cr shares faces with 2 Zr, edges with 2 Cr, and corners with 12 Zr. Through its 6 Se, Zr shares a face with 1 Cr, edges with 6 Zr, and corners with 6 Cr.", "The formation energy is relative to antiferromagnetic bcc Cr, ω-Zr (lower in r²SCAN than its usual form) and trigonal Se."]}, "run_times": {"relaxation_and_ground_state": ["The learned potential PET-OMat, first guess at the structure, which DFT may not use (7 atoms): 8 s on 4 vCPUs (AMD EPYC).", "r²SCAN single point (7 atoms, 60 k-points, spin-polarised): 13 s on 4 vCPUs (AMD EPYC).", "r²SCAN single point, 13 runs (spin-polarised): from 9 s (7 atoms, 288 k-points, light settings) to 45 s (28 atoms, 100 k-points, light settings) on 16 vCPUs (AMD EPYC), summing to 3.7 min.", "r²SCAN relaxation, 2 runs (spin-polarised): 17 s (7 atoms, 240 k-points, 7 steps) and 32 s (14 atoms, 112 k-points, 5 steps) on 16 vCPUs (AMD EPYC).", "r²SCAN single point with band energies (14 atoms, 288 k-points, bands at 212 k-points, spin-polarised): 45 s on 16 vCPUs (AMD EPYC).", "Together these used 86 vCPU-minutes."]}}